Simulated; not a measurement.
{"series": "on α-cristobalite SiO₂(101) with 4.9 single silanols per nm²: first ZrCp(NMe₂)₃ binds at O–H and loses NMe₂ as HNMe₂; and in this step HY replaces the grafted group's Cp with Y, releasing CpH", "what_changes": "the molecule HY", "about": "These values are gathered from the members' own records, and the series may have further members that aren't given here. A pair of members is compared in the methods that have both. The methods disagree on it if two put it in opposite orders, each by more than any stated margin, and it's otherwise too close to tell if one is within that margin. Signs are counted likewise. A percentage is null where the mean size is within the margin. Agreement between methods doesn't show that they're right.", "quantities": [{"quantity": "the barrier from the lowest earlier minimum on the surface to the saddle, in eV", "methods_and_checks": ["Plane-wave PAW DFT on slabs in VASP 6.6.1, with no zero-point terms. A learned potential proposed the structures, r²SCAN+rVV10 converged them, and any other method is a single point on those. This sort of step missed our check against measurements. Against 4 measured apparent activation energies, of silanes with silica's OH and of water with Al–CH₃, with zero-point terms added, r²SCAN+rVV10 was off by 0.27 eV on average (31% of their mean size), and too low in 2. On the same structures the error was 0.26 eV (30%) in HSE06-D3(BJ), 0.28 eV (33%) in rev-vdW-DF2, 0.48 eV (56%) in RPBE. Of 5 differences over 0.3 eV between those cases, r²SCAN+rVV10 had the right sign in 3, and was off by 0.45 eV (55%) on average. One reference was measured in supercritical CO₂, and one is our slope through two measured rates. No barrier of a metal precursor, or on a nitride, was checked. As a rough test of energies, one molecule's ligand exchanges in r²SCAN+rVV10 released this share of a whole cycle's measured heat, which includes the film's condensation: 72% for Al₂O₃. These checks, and any counts of repeated searches, are from calculations in our DFT code, another code. On our DFT code's structures for 81 cases, VASP's barriers and energies differed from that code's by a mean 0.016 eV in r²SCAN+rVV10 (1.4% of their mean size), by 0.009 eV or less in HSE06-D3(BJ) and RPBE (under 1%), and by 0.031 eV in rev-vdW-DF2 (3%). In the 38 quickest of 64 cases that were repeated whole, r²SCAN+rVV10's values differed by a median 0.013 eV (1%). But three of those searches ended with another path or site, and had values up to fourfold, or 1.5 eV, apart. RPBE has no dispersion term, so can put a state that dispersion binds, as it does a large adsorbed molecule, far too high. The methods' agreement is therefore also counted without it. A value “on a cluster” is a hybrid's on the slab, corrected to the named method on a cluster that is cut from it, and so isn't independent of that hybrid's."], "members": [{"member": "H₂O", "note": "Its own record lists a doubt. Its path starts with a bond already parted, so its barrier may be only a later part's.", "r²SCAN+rVV10": 1.14, "HSE06-D3(BJ)": 1.27, "rev-vdW-DF2": 1.09, "RPBE": 1.14, "ωB97M-V on a cluster": 1.33}, {"member": "NH₃", "note": "Its own record lists a doubt. Its path starts with a bond already parted, so its barrier may be only a later part's.", "r²SCAN+rVV10": 1.63, "HSE06-D3(BJ)": 1.67, "rev-vdW-DF2": 1.53, "RPBE": 1.44, "ωB97M-V on a cluster": 1.84}], "agreement": {"margin": 0.03, "all methods but RPBE and ωB97M-V on a cluster": {"on_each_member's_sign": {"agree": 2, "disagree": 0}, "on_each_pair's_order": {"agree": 1, "disagree": 0}}, "all methods": {"on_each_member's_sign": {"agree": 2, "disagree": 0}, "on_each_pair's_order": {"agree": 1, "disagree": 0}}, "HSE06-D3(BJ) against r²SCAN+rVV10": {"on_each_member's_sign": {"agree": 2, "disagree": 0}, "on_each_pair's_order": {"agree": 1, "disagree": 0}, "mean_difference": 0.085, "mean_absolute_difference_as_percent_of_the_mean_size": 6.1, "mean_absolute_difference_in_changes_between_members_as_percent_of_their_mean_size": 18.4}, "rev-vdW-DF2 against r²SCAN+rVV10": {"on_each_member's_sign": {"agree": 2, "disagree": 0}, "on_each_pair's_order": {"agree": 1, "disagree": 0}, "mean_difference": -0.075, "mean_absolute_difference_as_percent_of_the_mean_size": 5.4, "mean_absolute_difference_in_changes_between_members_as_percent_of_their_mean_size": 10.2}, "RPBE against r²SCAN+rVV10": {"on_each_member's_sign": {"agree": 2, "disagree": 0}, "on_each_pair's_order": {"agree": 1, "disagree": 0}, "mean_difference": -0.095, "mean_absolute_difference_as_percent_of_the_mean_size": 6.9, "mean_absolute_difference_in_changes_between_members_as_percent_of_their_mean_size": 38.8}, "ωB97M-V on a cluster against r²SCAN+rVV10": {"on_each_member's_sign": {"agree": 2, "disagree": 0}, "on_each_pair's_order": {"agree": 1, "disagree": 0}, "mean_difference": 0.2, "mean_absolute_difference_as_percent_of_the_mean_size": 14.4, "mean_absolute_difference_in_changes_between_members_as_percent_of_their_mean_size": 4.1}}}, {"quantity": "the largest rise on the whole way from the reactants to the products, any desorption included, in eV", "methods_and_checks": ["Plane-wave PAW DFT on slabs in VASP 6.6.1, with no zero-point terms. A learned potential proposed the structures, r²SCAN+rVV10 converged them, and any other method is a single point on those. This sort of step missed our check against measurements. Against 4 measured apparent activation energies, of silanes with silica's OH and of water with Al–CH₃, with zero-point terms added, r²SCAN+rVV10 was off by 0.27 eV on average (31% of their mean size), and too low in 2. On the same structures the error was 0.26 eV (30%) in HSE06-D3(BJ), 0.28 eV (33%) in rev-vdW-DF2, 0.48 eV (56%) in RPBE. Of 5 differences over 0.3 eV between those cases, r²SCAN+rVV10 had the right sign in 3, and was off by 0.45 eV (55%) on average. One reference was measured in supercritical CO₂, and one is our slope through two measured rates. No barrier of a metal precursor, or on a nitride, was checked. As a rough test of energies, one molecule's ligand exchanges in r²SCAN+rVV10 released this share of a whole cycle's measured heat, which includes the film's condensation: 72% for Al₂O₃. These checks, and any counts of repeated searches, are from calculations in our DFT code, another code. On our DFT code's structures for 81 cases, VASP's barriers and energies differed from that code's by a mean 0.016 eV in r²SCAN+rVV10 (1.4% of their mean size), by 0.009 eV or less in HSE06-D3(BJ) and RPBE (under 1%), and by 0.031 eV in rev-vdW-DF2 (3%). In the 38 quickest of 64 cases that were repeated whole, r²SCAN+rVV10's values differed by a median 0.013 eV (1%). But three of those searches ended with another path or site, and had values up to fourfold, or 1.5 eV, apart. RPBE has no dispersion term, so can put a state that dispersion binds, as it does a large adsorbed molecule, far too high. The methods' agreement is therefore also counted without it. A value “on a cluster” is a hybrid's on the slab, corrected to the named method on a cluster that is cut from it, and so isn't independent of that hybrid's."], "members": [{"member": "H₂O", "note": "Its own record lists a doubt. Its path starts with a bond already parted, so its barrier may be only a later part's.", "r²SCAN+rVV10": 1.14, "HSE06-D3(BJ)": 1.27, "rev-vdW-DF2": 1.09, "RPBE": 1.14, "ωB97M-V on a cluster": 1.33}, {"member": "NH₃", "note": "Its own record lists a doubt. Its path starts with a bond already parted, so its barrier may be only a later part's.", "r²SCAN+rVV10": 1.81, "HSE06-D3(BJ)": 1.81, "rev-vdW-DF2": 1.66, "RPBE": 1.44, "ωB97M-V on a cluster": 1.84}], "agreement": {"margin": 0.03, "all methods but RPBE and ωB97M-V on a cluster": {"on_each_member's_sign": {"agree": 2, "disagree": 0}, "on_each_pair's_order": {"agree": 1, "disagree": 0}}, "all methods": {"on_each_member's_sign": {"agree": 2, "disagree": 0}, "on_each_pair's_order": {"agree": 1, "disagree": 0}}, "HSE06-D3(BJ) against r²SCAN+rVV10": {"on_each_member's_sign": {"agree": 2, "disagree": 0}, "on_each_pair's_order": {"agree": 1, "disagree": 0}, "mean_difference": 0.065, "mean_absolute_difference_as_percent_of_the_mean_size": 4.4, "mean_absolute_difference_in_changes_between_members_as_percent_of_their_mean_size": 19.4}, "rev-vdW-DF2 against r²SCAN+rVV10": {"on_each_member's_sign": {"agree": 2, "disagree": 0}, "on_each_pair's_order": {"agree": 1, "disagree": 0}, "mean_difference": -0.1, "mean_absolute_difference_as_percent_of_the_mean_size": 6.8, "mean_absolute_difference_in_changes_between_members_as_percent_of_their_mean_size": 14.9}, "RPBE against r²SCAN+rVV10": {"on_each_member's_sign": {"agree": 2, "disagree": 0}, "on_each_pair's_order": {"agree": 1, "disagree": 0}, "mean_difference": -0.185, "mean_absolute_difference_as_percent_of_the_mean_size": 12.5, "mean_absolute_difference_in_changes_between_members_as_percent_of_their_mean_size": 55.2}, "ωB97M-V on a cluster against r²SCAN+rVV10": {"on_each_member's_sign": {"agree": 2, "disagree": 0}, "on_each_pair's_order": {"agree": 1, "disagree": 0}, "mean_difference": 0.11, "mean_absolute_difference_as_percent_of_the_mean_size": 7.5, "mean_absolute_difference_in_changes_between_members_as_percent_of_their_mean_size": 23.9}}}, {"quantity": "the saddle's energy from the gas, in eV", "methods_and_checks": ["Plane-wave PAW DFT on slabs in VASP 6.6.1, with no zero-point terms. A learned potential proposed the structures, r²SCAN+rVV10 converged them, and any other method is a single point on those. This sort of step missed our check against measurements. Against 4 measured apparent activation energies, of silanes with silica's OH and of water with Al–CH₃, with zero-point terms added, r²SCAN+rVV10 was off by 0.27 eV on average (31% of their mean size), and too low in 2. On the same structures the error was 0.26 eV (30%) in HSE06-D3(BJ), 0.28 eV (33%) in rev-vdW-DF2, 0.48 eV (56%) in RPBE. Of 5 differences over 0.3 eV between those cases, r²SCAN+rVV10 had the right sign in 3, and was off by 0.45 eV (55%) on average. One reference was measured in supercritical CO₂, and one is our slope through two measured rates. No barrier of a metal precursor, or on a nitride, was checked. As a rough test of energies, one molecule's ligand exchanges in r²SCAN+rVV10 released this share of a whole cycle's measured heat, which includes the film's condensation: 72% for Al₂O₃. These checks, and any counts of repeated searches, are from calculations in our DFT code, another code. On our DFT code's structures for 81 cases, VASP's barriers and energies differed from that code's by a mean 0.016 eV in r²SCAN+rVV10 (1.4% of their mean size), by 0.009 eV or less in HSE06-D3(BJ) and RPBE (under 1%), and by 0.031 eV in rev-vdW-DF2 (3%). In the 38 quickest of 64 cases that were repeated whole, r²SCAN+rVV10's values differed by a median 0.013 eV (1%). But three of those searches ended with another path or site, and had values up to fourfold, or 1.5 eV, apart. RPBE has no dispersion term, so can put a state that dispersion binds, as it does a large adsorbed molecule, far too high. The methods' agreement is therefore also counted without it. A value “on a cluster” is a hybrid's on the slab, corrected to the named method on a cluster that is cut from it, and so isn't independent of that hybrid's."], "members": [{"member": "H₂O", "note": "Its own record lists a doubt. Its path starts with a bond already parted, so its barrier may be only a later part's.", "r²SCAN+rVV10": 0.33, "HSE06-D3(BJ)": 0.5, "rev-vdW-DF2": 0.36, "RPBE": 0.8, "ωB97M-V on a cluster": 0.57}, {"member": "NH₃", "note": "Its own record lists a doubt. Its path starts with a bond already parted, so its barrier may be only a later part's.", "r²SCAN+rVV10": 0.93, "HSE06-D3(BJ)": 1.0, "rev-vdW-DF2": 0.89, "RPBE": 1.2, "ωB97M-V on a cluster": 1.18}], "agreement": {"margin": 0.03, "all methods but RPBE and ωB97M-V on a cluster": {"on_each_member's_sign": {"agree": 2, "disagree": 0}, "on_each_pair's_order": {"agree": 1, "disagree": 0}}, "all methods": {"on_each_member's_sign": {"agree": 2, "disagree": 0}, "on_each_pair's_order": {"agree": 1, "disagree": 0}}, "HSE06-D3(BJ) against r²SCAN+rVV10": {"on_each_member's_sign": {"agree": 2, "disagree": 0}, "on_each_pair's_order": {"agree": 1, "disagree": 0}, "mean_difference": 0.12, "mean_absolute_difference_as_percent_of_the_mean_size": 19.0, "mean_absolute_difference_in_changes_between_members_as_percent_of_their_mean_size": 16.7}, "rev-vdW-DF2 against r²SCAN+rVV10": {"on_each_member's_sign": {"agree": 2, "disagree": 0}, "on_each_pair's_order": {"agree": 1, "disagree": 0}, "mean_difference": -0.005, "mean_absolute_difference_as_percent_of_the_mean_size": 5.6, "mean_absolute_difference_in_changes_between_members_as_percent_of_their_mean_size": 11.7}, "RPBE against r²SCAN+rVV10": {"on_each_member's_sign": {"agree": 2, "disagree": 0}, "on_each_pair's_order": {"agree": 1, "disagree": 0}, "mean_difference": 0.37, "mean_absolute_difference_as_percent_of_the_mean_size": 58.7, "mean_absolute_difference_in_changes_between_members_as_percent_of_their_mean_size": 33.3}, "ωB97M-V on a cluster against r²SCAN+rVV10": {"on_each_member's_sign": {"agree": 2, "disagree": 0}, "on_each_pair's_order": {"agree": 1, "disagree": 0}, "mean_difference": 0.245, "mean_absolute_difference_as_percent_of_the_mean_size": 38.9, "mean_absolute_difference_in_changes_between_members_as_percent_of_their_mean_size": 1.7}}}, {"quantity": "the adsorption energy, in eV", "methods_and_checks": ["Plane-wave PAW DFT on slabs in VASP 6.6.1, with no zero-point terms. A learned potential proposed the structures, r²SCAN+rVV10 converged them, and any other method is a single point on those. This sort of step missed our check against measurements. Against 4 measured apparent activation energies, of silanes with silica's OH and of water with Al–CH₃, with zero-point terms added, r²SCAN+rVV10 was off by 0.27 eV on average (31% of their mean size), and too low in 2. On the same structures the error was 0.26 eV (30%) in HSE06-D3(BJ), 0.28 eV (33%) in rev-vdW-DF2, 0.48 eV (56%) in RPBE. Of 5 differences over 0.3 eV between those cases, r²SCAN+rVV10 had the right sign in 3, and was off by 0.45 eV (55%) on average. One reference was measured in supercritical CO₂, and one is our slope through two measured rates. No barrier of a metal precursor, or on a nitride, was checked. As a rough test of energies, one molecule's ligand exchanges in r²SCAN+rVV10 released this share of a whole cycle's measured heat, which includes the film's condensation: 72% for Al₂O₃. These checks, and any counts of repeated searches, are from calculations in our DFT code, another code. On our DFT code's structures for 81 cases, VASP's barriers and energies differed from that code's by a mean 0.016 eV in r²SCAN+rVV10 (1.4% of their mean size), by 0.009 eV or less in HSE06-D3(BJ) and RPBE (under 1%), and by 0.031 eV in rev-vdW-DF2 (3%). In the 38 quickest of 64 cases that were repeated whole, r²SCAN+rVV10's values differed by a median 0.013 eV (1%). But three of those searches ended with another path or site, and had values up to fourfold, or 1.5 eV, apart. RPBE has no dispersion term, so can put a state that dispersion binds, as it does a large adsorbed molecule, far too high. The methods' agreement is therefore also counted without it. A value “on a cluster” is a hybrid's on the slab, corrected to the named method on a cluster that is cut from it, and so isn't independent of that hybrid's."], "members": [{"member": "H₂O", "note": "Its own record lists a doubt. Its path starts with a bond already parted, so its barrier may be only a later part's.", "r²SCAN+rVV10": -0.81, "HSE06-D3(BJ)": -0.77, "rev-vdW-DF2": -0.73, "RPBE": -0.34, "ωB97M-V on a cluster": -0.76}, {"member": "NH₃", "note": "Its own record lists a doubt. Its path starts with a bond already parted, so its barrier may be only a later part's.", "r²SCAN+rVV10": -0.7, "HSE06-D3(BJ)": -0.67, "rev-vdW-DF2": -0.64, "RPBE": -0.23, "ωB97M-V on a cluster": -0.66}], "agreement": {"margin": 0.03, "all methods but RPBE and ωB97M-V on a cluster": {"on_each_member's_sign": {"agree": 2, "disagree": 0}, "on_each_pair's_order": {"agree": 1, "disagree": 0}}, "all methods": {"on_each_member's_sign": {"agree": 2, "disagree": 0}, "on_each_pair's_order": {"agree": 1, "disagree": 0}}, "HSE06-D3(BJ) against r²SCAN+rVV10": {"on_each_member's_sign": {"agree": 2, "disagree": 0}, "on_each_pair's_order": {"agree": 1, "disagree": 0}, "mean_difference": 0.035, "mean_absolute_difference_as_percent_of_the_mean_size": 4.6, "mean_absolute_difference_in_changes_between_members_as_percent_of_their_mean_size": 9.1}, "rev-vdW-DF2 against r²SCAN+rVV10": {"on_each_member's_sign": {"agree": 2, "disagree": 0}, "on_each_pair's_order": {"agree": 1, "disagree": 0}, "mean_difference": 0.07, "mean_absolute_difference_as_percent_of_the_mean_size": 9.3, "mean_absolute_difference_in_changes_between_members_as_percent_of_their_mean_size": 18.2}, "RPBE against r²SCAN+rVV10": {"on_each_member's_sign": {"agree": 2, "disagree": 0}, "on_each_pair's_order": {"agree": 1, "disagree": 0}, "mean_difference": 0.47, "mean_absolute_difference_as_percent_of_the_mean_size": 62.3, "mean_absolute_difference_in_changes_between_members_as_percent_of_their_mean_size": 0.0}, "ωB97M-V on a cluster against r²SCAN+rVV10": {"on_each_member's_sign": {"agree": 2, "disagree": 0}, "on_each_pair's_order": {"agree": 1, "disagree": 0}, "mean_difference": 0.045, "mean_absolute_difference_as_percent_of_the_mean_size": 6.0, "mean_absolute_difference_in_changes_between_members_as_percent_of_their_mean_size": 9.1}}}, {"quantity": "the reaction energy, in eV", "methods_and_checks": ["Plane-wave PAW DFT on slabs in VASP 6.6.1, with no zero-point terms. A learned potential proposed the structures, r²SCAN+rVV10 converged them, and any other method is a single point on those. This sort of step missed our check against measurements. Against 4 measured apparent activation energies, of silanes with silica's OH and of water with Al–CH₃, with zero-point terms added, r²SCAN+rVV10 was off by 0.27 eV on average (31% of their mean size), and too low in 2. On the same structures the error was 0.26 eV (30%) in HSE06-D3(BJ), 0.28 eV (33%) in rev-vdW-DF2, 0.48 eV (56%) in RPBE. Of 5 differences over 0.3 eV between those cases, r²SCAN+rVV10 had the right sign in 3, and was off by 0.45 eV (55%) on average. One reference was measured in supercritical CO₂, and one is our slope through two measured rates. No barrier of a metal precursor, or on a nitride, was checked. As a rough test of energies, one molecule's ligand exchanges in r²SCAN+rVV10 released this share of a whole cycle's measured heat, which includes the film's condensation: 72% for Al₂O₃. These checks, and any counts of repeated searches, are from calculations in our DFT code, another code. On our DFT code's structures for 81 cases, VASP's barriers and energies differed from that code's by a mean 0.016 eV in r²SCAN+rVV10 (1.4% of their mean size), by 0.009 eV or less in HSE06-D3(BJ) and RPBE (under 1%), and by 0.031 eV in rev-vdW-DF2 (3%). In the 38 quickest of 64 cases that were repeated whole, r²SCAN+rVV10's values differed by a median 0.013 eV (1%). But three of those searches ended with another path or site, and had values up to fourfold, or 1.5 eV, apart. RPBE has no dispersion term, so can put a state that dispersion binds, as it does a large adsorbed molecule, far too high. The methods' agreement is therefore also counted without it. A value “on a cluster” is a hybrid's on the slab, corrected to the named method on a cluster that is cut from it, and so isn't independent of that hybrid's."], "members": [{"member": "H₂O", "note": "Its own record lists a doubt. Its path starts with a bond already parted, so its barrier may be only a later part's.", "r²SCAN+rVV10": 0.32, "HSE06-D3(BJ)": 0.38, "rev-vdW-DF2": 0.26, "RPBE": -0.28, "ωB97M-V on a cluster": 0.28}, {"member": "NH₃", "note": "Its own record lists a doubt. Its path starts with a bond already parted, so its barrier may be only a later part's.", "r²SCAN+rVV10": 0.89, "HSE06-D3(BJ)": 0.9, "rev-vdW-DF2": 0.81, "RPBE": 0.23}], "agreement": {"margin": 0.03, "all methods but RPBE and ωB97M-V on a cluster": {"on_each_member's_sign": {"agree": 2, "disagree": 0}, "on_each_pair's_order": {"agree": 1, "disagree": 0}}, "all methods": {"on_each_member's_sign": {"agree": 1, "disagree": 1}, "on_each_pair's_order": {"agree": 1, "disagree": 0}}, "HSE06-D3(BJ) against r²SCAN+rVV10": {"on_each_member's_sign": {"agree": 2, "disagree": 0}, "on_each_pair's_order": {"agree": 1, "disagree": 0}, "mean_difference": 0.035, "mean_absolute_difference_as_percent_of_the_mean_size": 5.8, "mean_absolute_difference_in_changes_between_members_as_percent_of_their_mean_size": 8.8}, "rev-vdW-DF2 against r²SCAN+rVV10": {"on_each_member's_sign": {"agree": 2, "disagree": 0}, "on_each_pair's_order": {"agree": 1, "disagree": 0}, "mean_difference": -0.07, "mean_absolute_difference_as_percent_of_the_mean_size": 11.6, "mean_absolute_difference_in_changes_between_members_as_percent_of_their_mean_size": 3.5}, "RPBE against r²SCAN+rVV10": {"on_each_member's_sign": {"agree": 1, "disagree": 1}, "on_each_pair's_order": {"agree": 1, "disagree": 0}, "mean_difference": -0.63, "mean_absolute_difference_as_percent_of_the_mean_size": 104.1, "mean_absolute_difference_in_changes_between_members_as_percent_of_their_mean_size": 10.5}}}]}